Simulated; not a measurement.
{"subject": "Diffusion of one C adatom on Al(100)", "series": ["Adatoms on Al(100), in which the adatom changes", "C adatoms on metals' fcc (100) faces, in which the substrate's metal changes"], "substrate": "The cell has Al₈₀ and one adatom, in 11.28 × 11.28 Å at 90°, and is 23.5 Å high. It was cut from the fcc crystal (a = 3.990 Å in r²SCAN+rVV10), with close-packed rows along x, and its lowest 32 atoms are held. The clean slab was relaxed in each semilocal method, also from one random shake, which found nothing lower by over 0.02 eV. No other reconstruction was tried, whatever the real face does.", "method": {"r²SCAN+rVV10": "Plane-wave PAW in the DFT code, with a cutoff of 450 eV (the middle of a smooth one), 3 × 3 k-points centred on Γ, Gaussian smearing of 0.15 eV extrapolated to zero, and a dipole correction. Sites and saddles were run without spin, unless a test of each found a lower magnetic state. Each site and saddle is converged to 0.03 eV/Å on DFT's own forces, and each saddle's DFT curvature along its path is negative or nearly zero, unless a doubt says otherwise. Forces had an SCF tolerance of 1e-6 eV an atom, which is looser than the default. Each energy had the default, and the program's search for lower electronic states.", "PBEsol": "Converged in the same way at its own lattice constant (+0.6%), with a cutoff of 420 eV. Its points began at r²SCAN+rVV10's, and it had no search of its own for other sites or paths.", "RPBE": "Converged in the same way at its own lattice constant (+1.9%), with a cutoff of 420 eV. Its points began at r²SCAN+rVV10's, and it had no search of its own for other sites or paths.", "search": "The learned potential PET-MAD-S v1.6.0 and then PET-OMAD-S v1.0.0, corrected to this case's 16 r²SCAN+rVV10 points, proposed the structures. From 4 unlike places it found 3 sites and traced 4 paths between sites. Exchange with the surface's atoms isn't covered. Every energy here is DFT's, but which sites a saddle joins, and the stability of each point in other directions, rest on that corrected potential.", "left_out": "The energies have no zero-point or thermal part, and no spin–orbit coupling. The cell is neutral, and the surface has no defects but those named."}, "known_errors": ["Against 87 measured barriers on flat faces, mostly of metals, r²SCAN+rVV10's median error is 26% (0.08 eV), more often too high than too low, which misses our mark of 20%. Between cases that share an adatom or a substrate and differ by over 0.1 eV, it has the right order in 169 of 186 pairs, with a mean error of 47% of the mean difference. The measurements have errors too, and those of different laboratories sometimes differ severalfold. On the 67 that all three have, the median errors are 25% in r²SCAN+rVV10, 26% in PBEsol and 19% in RPBE.", "Against 26 measured adsorption energies of metal atoms, nearly all on metals, r²SCAN+rVV10's median error is 26% (0.53 eV; always guessing the measured median gives 15%), and it binds too strongly in 21. That misses our mark of 10%.", "A harder search from other starts, begun on another potential, was made for 24 random cases of this sort. It changed none of 31 barriers by over 0.03 eV, and 2 more had a value in only one of the searches. Rearranged structures are only met by chance, and it met one over 0.1 eV below the usual search's lowest in 1 of those cases. In one its lowest site was 1.6 eV (20%) higher.", "In 15 random cases on flat metals, two more layers with a finer k-mesh and more vacuum changed barriers by a mean of 0.01 eV (2% of their mean size) and at most 0.03 eV, and adsorption energies by a mean of 0.04 eV (1% or less of their mean size) and at most 0.14 eV. In 1 case the larger cell gave no barrier. In one more the two cells' lowest sites were unlike structures, 2.8 eV apart.", "In 11 random cases on flat metals, a wider cell changed barriers by a mean of 0.01 eV (3% of their mean size) and at most 0.07 eV, and adsorption energies by a mean of 0.04 eV (1% of their mean size) and at most 0.11 eV. In one more the two cells' lowest sites were unlike structures, 1.1 eV apart."], "meanings": "An adsorption energy is from the clean slab and the free atom, and is negative where the atom binds. A barrier for hopping is the highest saddle on the lowest route that was found from the adatom's lowest site to a copy of it, less that site's energy. A structure counts as rearranged, and not as a site, if an atom of the slab has left its place, or if the adatom lies over 2 Å below where it would touch the slab from above (by covalent radii).", "energies_eV": {"barrier for hopping, in the easiest direction": {"r²SCAN+rVV10": 0.916, "PBEsol": 0.758, "RPBE": 0.649}, "adsorption energy": {"r²SCAN+rVV10": -7.012, "PBEsol": -7.581, "RPBE": -6.649}}, "agreement_between_methods": ["The barrier for hopping spans 0.267 eV among these 3 methods, or 34% of their mean size.", "The adsorption energy spans 0.932 eV among these 3 methods, or 13% of their mean size.", "They agree on the sign of each energy that more than one of them gives."], "rates_per_second": {"about": "At 25, 100, 250 and 400 °C, for crossing one copy of that saddle from the site that its barrier counts from, by transition-state theory with no tunnelling or recrossing. The prefactors haven't been checked against measurements, and an error of 0.1 eV in a barrier changes a rate 49-fold at 25 °C and 5.6-fold at 400 °C.", "hopping, in the easiest direction": {"prefactor": "6.2e12, 7.8e12, 1.1e13, 1.4e13 (assumed to be kT/h, so these rates may be tenfold off or more)", "r²SCAN+rVV10": "2.0e-3, 3.3e0, 1.6e4, 1.9e6", "PBEsol": "9.6e-1, 4.5e2, 5.4e5, 3.0e7", "RPBE": "6.7e1, 1.3e4, 6.1e6, 1.9e8", "fastest_over_slowest": "3.3e4, 4.0e3, 3.7e2, 1.0e2"}}, "routes_in_r²SCAN+rVV10": {"barrier for hopping, in the easiest direction": "Routes of this height span the whole plane. On the corrected potential one of them has 3 moves, of 1.1, 1.0 and 1.1 Å, and advances by (0.0, -2.8) Å."}, "sites_and_saddles_in_r²SCAN+rVV10": {"lowest site": {"place": "a fourfold hollow", "nearest_neighbours_A": "4 Al at 2.04, 1 Al at 2.12", "height_over_the_clean_slab's_outermost_atom_A": 0.05, "most_displaced_atom_of_the_slab": "Al, by 0.06 Å", "adatom's_Hirshfeld_moment_muB": 0.0, "change_in_the_work_function_eV": -0.09, "atoms_around_the_adatom_A": "C 0.00 0.00 0.00; Al -1.45 1.44 -0.07; Al 1.44 -1.45 -0.07; Al 1.45 1.45 -0.07; Al -1.45 -1.45 -0.07; Al 0.00 0.00 -2.12; Al 0.00 -2.87 -2.12; Al 2.87 0.00 -2.12; Al -2.87 0.00 -2.12; Al 0.00 2.87 -2.12"}, "saddle of the hop": {"energy_over_the_lowest_site_eV": 0.916, "place": "a bridge", "nearest_neighbours_A": "2 Al at 1.91, 2 Al at 1.99", "height_over_the_clean_slab's_outermost_atom_A": -0.58, "most_displaced_atom_of_the_slab": "Al, by 0.47 Å", "adatom's_Hirshfeld_moment_muB": 0.0, "change_in_the_work_function_eV": -0.07, "adatom's_rough_share_of_the_motion_along_the_path": 0.33, "atoms_around_the_adatom_A": "C 0.00 0.00 0.00; Al -1.74 -0.29 0.73; Al 1.74 0.29 0.73; Al -0.03 -1.44 -1.38; Al 0.03 1.44 -1.38; Al 1.42 -2.86 0.58; Al -1.42 2.86 0.58; Al -1.44 -3.02 0.62; Al 1.44 3.02 0.62; Al 2.84 -1.41 -1.46; Al -2.84 1.41 -1.46; Al -2.88 -1.46 -1.50; Al 2.88 1.46 -1.50; Al -1.40 0.00 -3.46; Al 1.40 0.00 -3.46"}, "other site 1": {"energy_over_the_lowest_site_eV": 0.668, "nearest_neighbours_A": "1 Al at 1.97, 1 Al at 2.00, 1 Al at 2.02, 1 Al at 2.13, 1 Al at 2.24", "height_over_the_clean_slab's_outermost_atom_A": -0.47, "most_displaced_atom_of_the_slab": "Al, by 0.81 Å", "adatom's_Hirshfeld_moment_muB": 0.0, "change_in_the_work_function_eV": -0.1, "atoms_around_the_adatom_A": "C 0.00 0.00 0.00; Al -1.48 1.08 0.70; Al 1.90 0.32 0.53; Al 0.52 -0.97 -1.70; Al -0.73 -1.95 0.44; Al 0.29 1.76 -1.35; Al -2.44 -0.85 -1.64; Al 2.05 -2.54 0.52; Al -2.50 1.99 -1.65; Al -0.98 0.52 -3.59; Al 1.87 3.23 0.49; Al 3.29 -0.98 -1.55; Al -0.96 3.64 0.53; Al 3.18 1.86 -1.55; Al -3.99 0.47 0.47; Al 1.83 0.51 -3.57; Al 0.48 -3.72 -1.53"}}, "clean_surface": {"work_function_eV": {"r²SCAN+rVV10": 4.42, "PBEsol": 4.35, "RPBE": 4.24}}, "free_atom": {"moment_muB": {"r²SCAN+rVV10": 2.0, "PBEsol": 2.0, "RPBE": 2.0}}, "run_times": ["r²SCAN+rVV10 relaxation of a bulk metal in the DFT code (1 atoms): 7 s on 8 vCPUs (AMD EPYC).", "r²SCAN+rVV10 relaxation of a clean slab (80 atoms): 103 s on 16 vCPUs (AMD EPYC).", "search for sites and paths on the learned potential PET-MAD-S v1.6.0 (81 atoms): 185 s on 8 vCPUs (AMD EPYC).", "r²SCAN+rVV10 single points that steer the search in the DFT code, 3 runs (81 atoms): 26 to 90 s each on 16 vCPUs (AMD EPYC, Intel Xeon).", "search for sites and paths on the learned potential PET-OMAD-S v1.0.0, corrected to the DFT points so far, 3 runs (81 atoms): 124 to 207 s each on 8 vCPUs (AMD EPYC).", "r²SCAN+rVV10 points that settle a minimum, and its search for lower states, in the DFT code, 2 runs (81 atoms): 194 to 350 s each on 16 vCPUs (Intel Xeon).", "r²SCAN+rVV10 points that settle a saddle, and its search for lower states, in the DFT code (81 atoms): 419 s on 16 vCPUs (Intel Xeon).", "r²SCAN+rVV10 single point of a clean slab, with the search for lower states, in the DFT code (80 atoms): 111 s on 16 vCPUs (AMD EPYC).", "r²SCAN+rVV10 states of a free atom in the DFT code (1 atoms): 32 s on 8 vCPUs (AMD EPYC).", "PBEsol relaxation of a bulk metal in the DFT code (1 atoms): 5 s on 8 vCPUs (AMD EPYC).", "PBEsol relaxation of a clean slab, 2 runs (80 atoms): 9 to 56 s each on 16 vCPUs (AMD EPYC).", "PBEsol single point of a clean slab, with the search for lower states, in the DFT code (80 atoms): 77 s on 16 vCPUs (AMD EPYC).", "PBEsol states of a free atom in the DFT code (1 atoms): 39 s on 8 vCPUs (AMD EPYC).", "PBEsol points that settle a minimum, and its search for lower states, in the DFT code (81 atoms): 73 s on 16 vCPUs (AMD EPYC).", "PBEsol points that settle a saddle, and its search for lower states, in the DFT code (81 atoms): 184 s on 16 vCPUs (AMD EPYC).", "RPBE relaxation of a bulk metal in the DFT code (1 atoms): 6 s on 8 vCPUs (AMD EPYC).", "RPBE relaxation of a clean slab, 2 runs (80 atoms): 12 to 65 s each on 16 vCPUs (AMD EPYC).", "RPBE single point of a clean slab, with the search for lower states, in the DFT code (80 atoms): 87 s on 16 vCPUs (AMD EPYC).", "RPBE states of a free atom in the DFT code (1 atoms): 84 s on 8 vCPUs (AMD EPYC 9755).", "RPBE points that settle a minimum, and its search for lower states, in the DFT code (81 atoms): 85 s on 16 vCPUs (AMD EPYC).", "RPBE points that settle a saddle, and its search for lower states, in the DFT code (81 atoms): 97 s on 16 vCPUs (AMD EPYC)."]}